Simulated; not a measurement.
{"formula": "Cs3NaHg2H8", "space_group": "P-3m1", "property": "effective masses", "method": {"name": "r²SCAN without spin–orbit coupling or phonons, as the bare bands' conductivity masses, averaged over each edge's carriers at 300 K", "program": "The DFT code and BoltzTraP2 26.3.1", "known_error": "In our tests against HSE06 with spin–orbit coupling, r²SCAN's mean masses were 8% off for the electrons of 12 semiconductors and 13% off for the holes of nine, which were mostly too light."}, "notes": ["A carrier's mass is the harmonic mean over directions.", "The distance to the next band is the least at one k-point, among the states within 0.1 eV of the edge.", "Spin–orbit coupling on its heavy atoms can change the masses markedly.", "The remaining notes are on the crystal's structure and ground state.", "The gap in r²SCAN is typically 20 to 30% too narrow, by our tests."], "structure": {"cell": {"a": 6.351, "c": 8.488}, "sites": [["Cs", "1a", 0, 0, 0], ["Cs", "2d", "1/3", "2/3", 0.3169], ["Na", "1b", 0, 0, 0.5], ["Hg", "2d", "1/3", "2/3", 0.7555], ["H", "2d", "1/3", "2/3", 0.9602], ["H", "6i", 0.1807, 0.8193, 0.6658]], "relaxed_in": "r²SCAN", "starting_structure": "a calculated one from the Alexandria database"}, "values": {"electron_mass_mₑ": 0.47, "electron_masses_by_direction_mₑ": {"in the ab plane": 0.33, "along c": 2.7}, "electron_density_of_states_mass_mₑ": 0.73, "effective_density_of_conduction_states_at_300_K_per_cm3": 1.6e+19, "conduction_bottom_at": "Γ", "distance_to_the_next_conduction_band_eV": 0.84, "hole_mass_mₑ": 2.9, "hole_masses_by_direction_mₑ": {"in the ab plane": 2.5, "along c": 4.4}, "hole_density_of_states_mass_mₑ": 8.2, "effective_density_of_valence_states_at_300_K_per_cm3": 5.8e+20, "valence_top_at": "L", "distance_to_the_next_valence_band_eV": 0.01}, "ground_state": {"method": "r²SCAN", "program": "dft", "energy_above_hull_meV_per_atom": 29, "magnetic_order": "none"}, "run_times": {"this_property": ["r²SCAN single point with band energies, 2 runs (14 atoms, 36 k-points): 10 s (bands at 6 k-points) and 13 s (bands at 31 k-points) on 4 vCPUs (Intel Xeon).", "r²SCAN single point with band energies, 4 runs (14 atoms, 36 k-points): from 11 s (bands at 320 k-points) to 28 s (bands at 203 k-points) on 16 vCPUs (Intel Xeon), summing to 71 s.", "BoltzTraP2, band interpolation and Boltzmann transport (14 atoms, 6 bands, 462 irreducible k-points): 25 s on 4 vCPUs (AMD EPYC).", "Together these used 22 vCPU-minutes."]}}